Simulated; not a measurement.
{"formula": "Sc2V2O7", "space_group": "Fd-3m", "property": "infrared spectrum", "method": {"name": "r²SCAN+U (U = 1 eV on V), from the harmonic vibrations at Γ and the Born charges, with those charges from Berry phases, and with the electronic permittivity in HSE06", "program": "dft", "known_error": "In our tests of r²SCAN on 200 measured infrared and Raman lines of 41 crystals, half of the frequencies were within 1.6% and nine in ten within 7%, soft ones worst, but no intensity was compared with a measurement; none of those tests was on a magnet."}, "notes": ["In our tests HSE06's electronic permittivity was 5% below the measured one in MnO, and 7 to 25% below PBEsol+U's in four oxides.", "By symmetry, the optical modes are A1g + Eg + 4T2g, seen in Raman spectra alone; 7T1u, seen in infrared spectra alone; and 3A2u + 3Eu + 2T1g + 4T2u, seen in neither.", "Only a few kinds of bond are examined in naming a mode's motion, so it may also stretch others.", "The lines are at their harmonic, transverse frequencies, and a negative one is imaginary. Stability away from Γ wasn't calculated. Intensities are areas, averaged over directions and for a mole of the formula as it's written. A relative one has the largest as 100, and is null where symmetry forbids the line. Only the main shares of the kinetic energy are given.", "The remaining notes are on the crystal's structure and ground state.", "r²SCAN+U can choose the wrong magnetic order, or give one to a crystal that really has none.", "A U can give moments to a compound with one d electron that really has none, as it does the metal SrVO₃, and VO₂, whose ions really pair."], "caution": "Some of these results are doubtful; see the notes after them.", "structure": {"origin_choice": 2, "cell": {"a": 9.694}, "sites": [["Sc", "16c", 0, 0, 0], ["V", "16d", 0.5, 0.5, 0.5], ["O", "8a", 0.125, 0.125, 0.125], ["O", "48f", 0.4128, 0.125, 0.125]], "relaxed_in": "r²SCAN+U (U = 1 eV on V)", "starting_structure": "a calculated one from the Alexandria database"}, "values": {"infrared_active_lines": 7, "strongest_line_cm-1": null, "as_calculated_for_the_unstable_structure": {"strongest_line_cm-1": null, "its_intensity_km_per_mol": null, "total_intensity_km_per_mol": 20543, "highest_polar_longitudinal_frequency_cm-1": 793, "lines": [{"frequency_cm-1": -77, "symmetry": "T2u", "relative_intensity": null, "raman_active": false, "kinetic_energy": "Sc 96%"}, {"frequency_cm-1": -28, "symmetry": "T1u", "relative_intensity": 100, "raman_active": false, "kinetic_energy": "O 68%, Sc 30%"}, {"frequency_cm-1": 88, "symmetry": "T1u", "relative_intensity": 8, "raman_active": false, "kinetic_energy": "V 54%, Sc 33%"}, {"frequency_cm-1": 92, "symmetry": "Eu", "relative_intensity": null, "raman_active": false, "kinetic_energy": "Sc 87%"}, {"frequency_cm-1": 115, "symmetry": "T2u", "relative_intensity": null, "raman_active": false, "kinetic_energy": "V 98%"}, {"frequency_cm-1": 192, "symmetry": "Eu", "relative_intensity": null, "raman_active": false, "kinetic_energy": "O 71%, V 28%"}, {"frequency_cm-1": 200, "symmetry": "T1u", "relative_intensity": 14, "raman_active": false, "kinetic_energy": "Sc 50%, O 38%"}, {"frequency_cm-1": 210, "symmetry": "T1g", "relative_intensity": null, "raman_active": false, "kinetic_energy": "O 100%"}, {"frequency_cm-1": 278, "symmetry": "T1u", "relative_intensity": 37, "raman_active": false, "kinetic_energy": "O 43%, Sc 35%, V 22%"}, {"frequency_cm-1": 294, "symmetry": "T2g", "relative_intensity": null, "raman_active": true, "kinetic_energy": "O 100%"}, {"frequency_cm-1": 301, "symmetry": "T2u", "relative_intensity": null, "raman_active": false, "kinetic_energy": "O 97%"}, {"frequency_cm-1": 312, "symmetry": "A2u", "relative_intensity": null, "raman_active": false, "kinetic_energy": "O 59%, Sc 22%, V 19%"}, {"frequency_cm-1": 329, "symmetry": "Eg", "relative_intensity": null, "raman_active": true, "kinetic_energy": "O 100%"}, {"frequency_cm-1": 389, "symmetry": "T1u", "relative_intensity": 72, "raman_active": false, "kinetic_energy": "V 46%, O 41%"}, {"frequency_cm-1": 405, "symmetry": "A2u", "relative_intensity": null, "raman_active": false, "kinetic_energy": "V 80%, O 17%"}, {"frequency_cm-1": 428, "symmetry": "T2g", "relative_intensity": null, "raman_active": true, "kinetic_energy": "O 100%"}, {"frequency_cm-1": 438, "symmetry": "T1u", "relative_intensity": 20, "raman_active": false, "kinetic_energy": "O 87%", "motion": "stretches V–O"}, {"frequency_cm-1": 502, "symmetry": "A2u", "relative_intensity": null, "raman_active": false, "kinetic_energy": "Sc 76%, O 24%"}, {"frequency_cm-1": 516, "symmetry": "T1g", "relative_intensity": null, "raman_active": false, "kinetic_energy": "O 100%", "motion": "stretches V–O"}, {"frequency_cm-1": 526, "symmetry": "A1g", "relative_intensity": null, "raman_active": true, "kinetic_energy": "O 100%"}, {"frequency_cm-1": 528, "symmetry": "Eu", "relative_intensity": null, "raman_active": false, "kinetic_energy": "V 60%, O 28%", "motion": "stretches V–O"}, {"frequency_cm-1": 567, "symmetry": "T2g", "relative_intensity": null, "raman_active": true, "kinetic_energy": "O 100%"}, {"frequency_cm-1": 589, "symmetry": "T1u", "relative_intensity": 13, "raman_active": false, "kinetic_energy": "O 74%, V 20%", "motion": "stretches V–O"}, {"frequency_cm-1": 670, "symmetry": "T2u", "relative_intensity": null, "raman_active": false, "kinetic_energy": "O 99%", "motion": "stretches V–O"}, {"frequency_cm-1": 809, "symmetry": "T2g", "relative_intensity": null, "raman_active": true, "kinetic_energy": "O 100%", "motion": "stretches V–O"}]}}, "ground_state": {"method": "r²SCAN+U", "program": "dft", "energy_above_hull_meV_per_atom": 56, "magnetic_order": "ferromagnetic"}, "notes_on_the_results": {"notes": ["The mode at 28i cm⁻¹ would give the strongest line if its frequency were real. No line or strength counts as a value, since the structure is unstable.", "The Born charges, as means over directions and each element's atoms, are 4.05 for Sc, 6.58 for V and −3.04 for O. A line's dipole needn't follow from the mean Born charges, since their principal values run from −4.77 to −2.13 for O.", "An imaginary frequency means that in r²SCAN+U the crystal would distort along that vibration. Moving the atoms along the vibration at 77i cm⁻¹ would lower the space group to I-42d, R32 or Ima2, or further, depending on how its components are combined.", "The remaining notes are on the crystal's structure and ground state.", "Another structure of this formula, one from the Materials Project in space group C2/m, lies 38 meV per atom below the crystal.", "The gap depends on the magnetic order: on the k-points of the final runs in r²SCAN+U, an order with opposed spins at +5.1 meV per V has a gap about 0.4 eV wider than the given order's."]}, "run_times": {"this_property": ["r²SCAN+U finite-difference Γ-point phonons with their ground state (22 atoms, 5×5×5 k-mesh, spin-polarised): 2.5 min on 16 vCPUs (AMD EPYC).", "r²SCAN+U single point with Berry-phase polarisation (22 atoms, 6×6×6 k-mesh, spin-polarised): 28 s on 4 vCPUs (AMD EPYC).", "r²SCAN+U single point with Berry-phase polarisation, 6 runs (22 atoms, 6×6×6 k-mesh, spin-polarised): 33 to 73 s each on 16 vCPUs (AMD EPYC), summing to 4.4 min.", "HSE06 single point (22 atoms, 4×4×4 k-mesh, spin-polarised): 1.8 min on 16 vCPUs (AMD EPYC).", "HSE06 DFPT permittivity and Born charges with their ground state (22 atoms, 4×4×4 k-mesh, further k-points of its own for the field's response, spin-polarised): 4.3 min on 32 vCPUs (AMD EPYC).", "Together these used 4.6 vCPU-hours."]}}